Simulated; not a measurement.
{"formula": "BaCrO4", "space_group": "P2_1/c", "property": "elastic stiffness", "method": {"name": "r²SCAN, from the stresses under strains of about 1% with the atoms relaxed, at 0 K", "program": "dft", "known_error": "In our tests of r²SCAN on semiconductors and insulators without moments, the bulk modulus was typically 6% from the measured one (167 crystals), and the shear modulus 4%, mostly too high (57)."}, "notes": ["The constants are the independent ones, in Voigt's notation, with x along a and y in the plane of a and b.", "The first three moduli are a polycrystal's, as Hill's means of Reuss's and Voigt's bounds, and they give the sound speeds and the Debye temperature. The hydrostatic bulk modulus is a single crystal's, in the limit of zero pressure. The minimum conductivity is Cahill's estimate of what vibrations alone would carry in the same solid fully disordered, at high temperature, and isn't the crystal's.", "An elastically stable crystal can still have unstable vibrations.", "The remaining notes are on the crystal's structure and ground state.", "In a chromate or an alkali metal's vanadate, the gap in r²SCAN can be too wide, as four were by 15 to 23% in our tests."], "values": {"bulk_modulus_GPa": 53.5, "shear_modulus_GPa": 22.8, "young_modulus_GPa": 59.9, "poisson_ratio": 0.31, "elastically_stable": true, "elastic_constants_GPa": {"C11": 126, "C12": 27.8, "C13": 28.6, "C22": 102, "C23": 31.1, "C33": 89.1, "C44": 19.1, "C55": 14.5, "C66": 17.2, "C15": -0.7, "C25": -5.2, "C35": -6.5, "C46": -5.0}, "density_g_per_cm3": 4.32, "hydrostatic_bulk_modulus_GPa": 52.4, "bulk_modulus_bounds_GPa": [52.4, 54.6], "shear_modulus_bounds_GPa": [20.2, 25.4], "universal_anisotropy_index": 1.3, "bulk_over_shear_modulus": 2.34, "young_moduli_along_x_y_z_GPa": [113, 87.3, 74.4], "linear_compressibilities_along_x_y_z_per_TPa": [4.78, 6.43, 7.89], "longitudinal_sound_speed_km_per_s": 4.4, "transverse_sound_speed_km_per_s": 2.3, "mean_sound_speed_km_per_s": 2.57, "debye_temperature_K": 302, "minimum_lattice_thermal_conductivity_W_per_m_K": 0.78}, "measured": ["Measured on BaCrO4 (Pnma): bulk modulus 53 GPa.", "Measured on BaCrO4 (Pnma): bulk modulus 53.3 GPa (powder, synchrotron X-ray diffraction in a diamond-anvil cell with helium).", "Measured on BaCrO4 (orthorhombic, Pnma): density 4.5 g/cm³ (298 K).", "Measured on BaCrO4 (Pnma): density 4.5 g/cm³ (288 K, printed as specific gravity).", "Measured on BaCrO4 (Pnma): density 4490 kg/m³ (293 K)."], "structure": {"cell": {"a": 7.006, "b": 7.715, "c": 9.024, "beta": 127.08}, "sites": [["Ba", "4e", 0.1723, 0.1623, 0.2752], ["Cr", "4e", 0.3039, 0.6704, 0.1935], ["O", "4e", 0.1102, 0.669, 0.6216], ["O", "4e", 0.2112, 0.5128, 0.2573], ["O", "4e", 0.3131, 0.6122, 0.0233], ["O", "4e", 0.4251, 0.2298, 0.1353]], "relaxed_in": "r²SCAN", "starting_structure": "a guess, made by putting other elements into another crystal's structure, and relaxing or resizing it with learned potentials"}, "ground_state": {"method": "r²SCAN", "program": "dft", "energy_above_hull_meV_per_atom": 0, "magnetic_order": "none"}, "run_times": {"this_property": ["r²SCAN relaxation in a fixed cell for the elastic constants, 9 runs (24 atoms, 48 k-points): from 12 s (4 steps) to 28 s (5 steps) on 16 vCPUs (AMD EPYC), summing to 3.3 min."]}}